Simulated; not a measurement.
{"formula": "LuNi2B2C", "space_group": "I4/mmm", "property": "plasma frequency and Fermi velocity", "method": {"name": "r²SCAN", "program": "The DFT code and BoltzTraP2 26.3.1", "known_error": "In our tests on 28 metals, its plasma frequencies missed the measured ones by 13% in the median and were mostly too high, most of all in the magnets Fe and FeSn, at 1.7 and 2.6 times the measured."}, "notes": ["BoltzTraP2 interpolated the bands from 712 irreducible k-points. The sums over the Fermi surface are at 300 K, without spin–orbit coupling. The plasma frequency is Drude's, unscreened. All electrons are taken to have one mean free path λ, which isn't calculated. Correlations that make electrons heavier are left out."], "values": {"plasma_frequency_eV": 4.77, "rms_fermi_velocity_1e5_m_per_s": 4.03, "resistivity_times_mean_free_path_1e-16_ohm_m2": 9.82, "lowest_plasma_frequency_eV": 4.57, "highest_plasma_frequency_eV": 4.87, "resistivity_times_mean_free_path_along_best_axis_1e-16_ohm_m2": 9.62, "resistivity_times_mean_free_path_along_worst_axis_1e-16_ohm_m2": 10.2}, "measured": ["The measured plasma energy is 3.3 eV, in the basal plane, at room temperature, by infrared reflectance, on a single crystal (Windt et al., arXiv:cond-mat/0108333, 2001).", "Measured: plasma energy 4 eV (quoted from Bommeli et al. 1997).", "Measured: plasma energy 4 eV (single crystal)."], "structure": {"cell": {"a": 3.439, "c": 10.55}, "sites": [["Lu", "2a", 0, 0, 0], ["Ni", "4d", 0, 0.5, 0.25], ["B", "4e", 0, 0, 0.3589], ["C", "2b", 0, 0, 0.5]], "relaxed_in": "r²SCAN", "starting_structure": "a calculated one from the Materials Project"}, "ground_state": {"method": "r²SCAN", "program": "dft", "energy_above_hull_meV_per_atom": 0, "magnetic_order": "none"}, "notes_on_the_results": {"notes": ["The plasma frequency is 4.87 eV in the ab plane and 4.57 along c, with a root mean square of 4.77.", "The resistivity times λ is 9.62 × 10⁻¹⁶ Ω m² in the ab plane and 10.2 along c, with a harmonic mean of 9.82."]}, "run_times": {"this_property": ["r²SCAN single point with band energies, 4 runs (6 atoms, 800 k-points): from 7 s (bands at 108 k-points) to 13 s (bands at 320 k-points) on 4 vCPUs (AMD EPYC), summing to 43 s.", "r²SCAN single point with band energies (6 atoms, 800 k-points, bands at 712 k-points): 9 s on 16 vCPUs (AMD EPYC).", "BoltzTraP2, band interpolation and Boltzmann transport, 3 runs (6 atoms, 4 bands): from 8 s (108 irreducible k-points) to 10 s (712 irreducible k-points) on 4 vCPUs (Intel Xeon), summing to 27 s.", "Together these used 7.1 vCPU-minutes."]}}